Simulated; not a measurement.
{"formula": "Ca3TeO6", "space_group": "R-3", "property": "band gap under pressure", "method": {"name": "r²SCAN, from cells of slightly less and more volume with the shape and atoms relaxed, at 0 K", "program": "dft", "known_error": "In our tests of r²SCAN on nine mostly stiff crystals without moments, the gap's dE/d ln V was on average 1.0 eV from the measured one and its dE/dP 7 meV per GPa, though a soft crystal's error per GPa can be many times that."}, "notes": ["The slopes leave out spin–orbit coupling, which can change them.", "The remaining notes are on the crystal's structure and ground state.", "The gap in r²SCAN is typically 20 to 30% too narrow, by our tests."], "values": {"gap_slope_with_pressure_meV_per_GPa": 58.0, "gap_slope_with_log_volume_eV": -6.46, "least_direct_gap_slope_with_log_volume_eV": -7.3, "hydrostatic_bulk_modulus_GPa": 111}, "structure": {"cell": {"a": 9.392, "c": 11.05}, "sites": [["Ca", "18f", 0.0389, 0.2684, 0.2085], ["Te", "3a", 0, 0, 0], ["Te", "3b", 0, 0, 0.5], ["O", "18f", 0.0262, 0.1767, 0.8955], ["O", "18f", 0.0287, 0.1863, 0.4047]], "relaxed_in": "r²SCAN", "starting_structure": "a calculated one from the Open Quantum Materials Database"}, "ground_state": {"method": "r²SCAN", "program": "dft", "energy_above_hull_meV_per_atom": 0, "band_gap_eV": 3.83, "band_gap_with_spin_orbit_eV": 3.84, "magnetic_order": "none"}, "notes_on_the_results": {"notes": ["With 2% less and more volume (steps of 0.02 in ln V), and the shape and atoms relaxed, the pressure changes by +2.33 and −2.13 GPa, which is a bulk modulus of 111 GPa. Each 1% of volume changes a by 0.30% and c by 0.40%.", "The r²SCAN gap changes by +131 meV when squeezed and by −127 meV when stretched, so dE/d ln V is −6.46 eV and dE/dP is 58.0 meV per GPa.", "The least direct gap changes by +148 meV when squeezed and by −144 meV when stretched, so its dE/d ln V is −7.30 eV and its dE/dP is 65.5 meV per GPa."]}, "run_times": {"this_property": ["r²SCAN relaxation in a fixed cell, 5 runs (20 atoms, 128 k-points): from 10 s (2 steps) to 15 s (4 steps) on 16 vCPUs, summing to 62 s.", "r²SCAN single point with band energies, 3 runs (20 atoms, bands at 39 k-points): from 7 s to 9 s (both of those: 32 k-points) on 16 vCPUs (AMD EPYC), summing to 24 s.", "Together these used 23 vCPU-minutes."]}}